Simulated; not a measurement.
{"formula": "Tl6SeI4", "space_group": "P4/mnc", "property": "infrared spectrum", "method": {"name": "r²SCAN+rVV10, from the harmonic vibrations at Γ and the Born charges, with the response to a field in r²SCAN", "program": "dft", "known_error": "In our tests of r²SCAN on 200 measured infrared and Raman lines of 41 crystals, half of the frequencies were within 1.6% and nine in ten within 7%, soft ones worst, but no intensity was compared with a measurement."}, "notes": ["By symmetry, the optical modes are 4A1g + 4B1g + 3B2g + 7Eg, seen in Raman spectra alone; 4A2u + 10Eu, seen in infrared spectra alone; and 4A1u + 5A2g + 3B1u + 2B2u, seen in neither.", "Only a few kinds of bond are examined in naming a mode's motion, so it may also stretch others.", "The lines are at their harmonic, transverse frequencies. Stability away from Γ wasn't calculated. Intensities are areas, averaged over directions and for a mole of the formula as it's written. A relative one has the largest as 100, and is null where symmetry forbids the line. Brackets give the direction of the field that is absorbed. Only the main shares of the kinetic energy are given.", "The values leave out spin–orbit coupling.", "The remaining notes are on the crystal's structure and ground state.", "Without spin–orbit coupling, the gap in r²SCAN+rVV10 of a halide of Tl or Pb is typically about 10% too narrow.", "With spin–orbit coupling a gap in r²SCAN+rVV10 is usually too narrow, so it needn't be nearer the real one than the gap without."], "caution": "Some of these results are doubtful; see the notes after them.", "structure": {"cell": {"a": 9.126, "c": 9.696}, "sites": [["Tl", "4e", 0, 0, 0.3064], ["Tl", "8h", 0.1106, 0.3181, 0], ["Se", "2a", 0, 0, 0], ["I", "8g", 0.1632, 0.6632, 0.25]], "relaxed_in": "r²SCAN+rVV10", "starting_structure": "a measured one from the Crystallography Open Database"}, "values": {"infrared_active_lines": 14, "strongest_line_cm-1": 61, "its_intensity_km_per_mol": 414, "total_intensity_km_per_mol": 1286, "highest_polar_longitudinal_frequency_cm-1": 141, "lines": [{"frequency_cm-1": 14, "symmetry": "Eg", "relative_intensity": null, "raman_active": true, "kinetic_energy": "Tl 61%, I 39%"}, {"frequency_cm-1": 19, "symmetry": "Eu (⊥ c)", "relative_intensity": 0, "raman_active": false, "kinetic_energy": "Tl 58%, I 41%", "motion": "bends Tl₆Se groups"}, {"frequency_cm-1": 27, "symmetry": "A1g", "relative_intensity": null, "raman_active": true, "kinetic_energy": "Tl 81%, I 19%", "motion": "turns Tl₆Se groups"}, {"frequency_cm-1": 29, "symmetry": "B1g", "relative_intensity": null, "raman_active": true, "kinetic_energy": "Tl 67%, I 33%", "motion": "bends Tl₆Se groups"}, {"frequency_cm-1": 30, "symmetry": "Eu (⊥ c)", "relative_intensity": 0, "raman_active": false, "kinetic_energy": "Tl 91%", "motion": "shifts Tl₆Se groups"}, {"frequency_cm-1": 31, "symmetry": "A1u", "relative_intensity": null, "raman_active": false, "kinetic_energy": "Tl 89%", "motion": "shifts Tl₆Se groups"}, {"frequency_cm-1": 32, "symmetry": "Eg", "relative_intensity": null, "raman_active": true, "kinetic_energy": "Tl 73%, I 27%", "motion": "bends Tl₆Se groups"}, {"frequency_cm-1": 32, "symmetry": "B2u", "relative_intensity": null, "raman_active": false, "kinetic_energy": "Tl 84%, I 16%", "motion": "bends Tl₆Se groups"}, {"frequency_cm-1": 34, "symmetry": "Eu (⊥ c)", "relative_intensity": 1, "raman_active": false, "kinetic_energy": "Tl 92%", "motion": "bends Tl₆Se groups"}, {"frequency_cm-1": 35, "symmetry": "A2u (∥ c)", "relative_intensity": 0, "raman_active": false, "kinetic_energy": "Tl 88%", "motion": "bends Tl₆Se groups"}, {"frequency_cm-1": 35, "symmetry": "Eg", "relative_intensity": null, "raman_active": true, "kinetic_energy": "Tl 99%", "motion": "turns Tl₆Se groups"}, {"frequency_cm-1": 38, "symmetry": "Eu (⊥ c)", "relative_intensity": 0, "raman_active": false, "kinetic_energy": "Tl 100%", "motion": "bends Tl₆Se groups"}, {"frequency_cm-1": 38, "symmetry": "B1u", "relative_intensity": null, "raman_active": false, "kinetic_energy": "Tl 99%", "motion": "bends Tl₆Se groups"}, {"frequency_cm-1": 38, "symmetry": "A2g", "relative_intensity": null, "raman_active": false, "kinetic_energy": "Tl 98%", "motion": "turns Tl₆Se groups"}, {"frequency_cm-1": 44, "symmetry": "B2g", "relative_intensity": null, "raman_active": true, "kinetic_energy": "Tl 96%", "motion": "stretches Tl–Se antisymmetrically"}, {"frequency_cm-1": 47, "symmetry": "Eg", "relative_intensity": null, "raman_active": true, "kinetic_energy": "Tl 76%, I 24%", "motion": "bends Tl₆Se groups"}, {"frequency_cm-1": 49, "symmetry": "A2g", "relative_intensity": null, "raman_active": false, "kinetic_energy": "Tl 70%, I 30%", "motion": "stretches Tl–Se antisymmetrically"}, {"frequency_cm-1": 49, "symmetry": "B1g", "relative_intensity": null, "raman_active": true, "kinetic_energy": "Tl 91%", "motion": "stretches Tl–Se antisymmetrically"}, {"frequency_cm-1": 51, "symmetry": "Eu (⊥ c)", "relative_intensity": 10, "raman_active": false, "kinetic_energy": "Tl 84%"}, {"frequency_cm-1": 54, "symmetry": "A1g", "relative_intensity": null, "raman_active": true, "kinetic_energy": "Tl 100%", "motion": "stretches Tl–Se antisymmetrically"}, {"frequency_cm-1": 55, "symmetry": "Eu (⊥ c)", "relative_intensity": 5, "raman_active": false, "kinetic_energy": "I 56%, Tl 44%"}, {"frequency_cm-1": 55, "symmetry": "Eg", "relative_intensity": null, "raman_active": true, "kinetic_energy": "I 62%, Tl 38%"}, {"frequency_cm-1": 55, "symmetry": "B2g", "relative_intensity": null, "raman_active": true, "kinetic_energy": "Tl 91%", "motion": "bends Tl₆Se groups"}, {"frequency_cm-1": 57, "symmetry": "A1u", "relative_intensity": null, "raman_active": false, "kinetic_energy": "Tl 92%"}, {"frequency_cm-1": 57, "symmetry": "A2u (∥ c)", "relative_intensity": 44, "raman_active": false, "kinetic_energy": "I 70%, Tl 30%"}, {"frequency_cm-1": 59, "symmetry": "B1g", "relative_intensity": null, "raman_active": true, "kinetic_energy": "I 65%, Tl 35%"}, {"frequency_cm-1": 59, "symmetry": "B1u", "relative_intensity": null, "raman_active": false, "kinetic_energy": "I 100%"}, {"frequency_cm-1": 61, "symmetry": "Eu (⊥ c)", "relative_intensity": 100, "raman_active": false, "kinetic_energy": "I 55%, Tl 43%"}, {"frequency_cm-1": 62, "symmetry": "Eg", "relative_intensity": null, "raman_active": true, "kinetic_energy": "I 53%, Tl 47%"}, {"frequency_cm-1": 65, "symmetry": "B2u", "relative_intensity": null, "raman_active": false, "kinetic_energy": "I 84%, Tl 16%"}, {"frequency_cm-1": 66, "symmetry": "A1g", "relative_intensity": null, "raman_active": true, "kinetic_energy": "I 75%, Tl 25%"}, {"frequency_cm-1": 67, "symmetry": "A2g", "relative_intensity": null, "raman_active": false, "kinetic_energy": "Tl 79%, I 21%", "motion": "stretches Tl–Se symmetrically"}, {"frequency_cm-1": 70, "symmetry": "Eu (⊥ c)", "relative_intensity": 33, "raman_active": false, "kinetic_energy": "I 85%"}, {"frequency_cm-1": 72, "symmetry": "A2u (∥ c)", "relative_intensity": 28, "raman_active": false, "kinetic_energy": "I 88%"}, {"frequency_cm-1": 72, "symmetry": "Eg", "relative_intensity": null, "raman_active": true, "kinetic_energy": "I 94%"}, {"frequency_cm-1": 72, "symmetry": "A1u", "relative_intensity": null, "raman_active": false, "kinetic_energy": "I 92%"}, {"frequency_cm-1": 73, "symmetry": "B1g", "relative_intensity": null, "raman_active": true, "kinetic_energy": "I 93%"}, {"frequency_cm-1": 74, "symmetry": "A1g", "relative_intensity": null, "raman_active": true, "kinetic_energy": "Tl 94%", "motion": "stretches Tl–Se"}, {"frequency_cm-1": 76, "symmetry": "B1u", "relative_intensity": null, "raman_active": false, "kinetic_energy": "I 99%"}, {"frequency_cm-1": 79, "symmetry": "A2g", "relative_intensity": null, "raman_active": false, "kinetic_energy": "I 50%, Tl 50%"}, {"frequency_cm-1": 81, "symmetry": "B2g", "relative_intensity": null, "raman_active": true, "kinetic_energy": "I 87%"}, {"frequency_cm-1": 85, "symmetry": "A2g", "relative_intensity": null, "raman_active": false, "kinetic_energy": "I 98%"}, {"frequency_cm-1": 112, "symmetry": "Eu (⊥ c)", "relative_intensity": 13, "raman_active": false, "kinetic_energy": "Se 92%", "motion": "stretches Tl–Se antisymmetrically"}, {"frequency_cm-1": 113, "symmetry": "Eu (⊥ c)", "relative_intensity": 30, "raman_active": false, "kinetic_energy": "Se 81%", "motion": "stretches Tl–Se antisymmetrically"}, {"frequency_cm-1": 123, "symmetry": "A2u (∥ c)", "relative_intensity": 47, "raman_active": false, "kinetic_energy": "Se 81%", "motion": "stretches Tl–Se antisymmetrically"}, {"frequency_cm-1": 123, "symmetry": "A1u", "relative_intensity": null, "raman_active": false, "kinetic_energy": "Se 88%", "motion": "stretches Tl–Se antisymmetrically"}]}, "ground_state": {"method": "r²SCAN+rVV10", "program": "dft", "energy_above_hull_meV_per_atom": 0, "magnetic_order": "none"}, "notes_on_the_results": {"notes": ["The Born charges, as means over directions and each element's atoms, are 2.02 for Tl, −3.61 for Se and −2.13 for I. A line's dipole needn't follow from the mean Born charges, since their principal values run from −2.83 to −1.74 for I.", "The lowest vibration at Γ, at 14 cm⁻¹, is too near zero to tell whether the crystal would distort.", "The remaining notes are on the crystal's structure and ground state.", "The ground state's band edges weren't searched for again with spin–orbit coupling, so its gap with that may be too wide."]}, "run_times": {"this_property": ["r²SCAN+rVV10 finite-difference Γ-point phonons with their ground state (22 atoms, 3×3×3 k-mesh): 2.7 min on 16 vCPUs (AMD EPYC).", "r²SCAN DFPT permittivity and Born charges with their ground state (22 atoms, 3×3×3 k-mesh, 5×5×5 k-mesh for the density and further k-points of its own for the field's response): 4.3 min on 16 vCPUs (AMD EPYC).", "Together these used 1.9 vCPU-hours."]}}